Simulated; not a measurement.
{"film": "organosilicate glass (SiCOH) with one methyl group to three Si", "guest": "Co", "method": "Plane-wave PAW DFT in our DFT code, at Γ, in fixed periodic cells with one added atom of the guest. Many starts were proposed by a learned potential, and r²SCAN found every structure here, with a cutoff of 330 eV, coarse grids and a held total spin. Energies are single points at those structures, with a free spin and the program's search for lower electronic states, in r²SCAN, r²SCAN+rVV10 and PBEsol at 570 eV, and in HSE06 and DD-PBE0 at 510 eV. (The cutoffs are smooth, and the program's warnings quote their upper ends, 10% higher.) Another method may prefer another site, spin or path than r²SCAN's. DD-PBE0 is PBE0 with 1/ε∞ of exact exchange, here 0.48. A full shell with a wide gap was tested for a magnetic state only in r²SCAN. There is no spin–orbit coupling, and no thermal or zero-point term. A cell's highest filled and lowest empty Kohn–Sham levels are given where they lie at the guest, shifted for its images, which can put them outside the gap.", "cells": "The film is modelled by 5 periodic cells, with no surface, which were chosen from 12 for a low energy and a wide gap. Each was built from chosen groups, with no dangling bond, by Wooten, Winer and Weaire's bond switching on our own rough springs, at a chosen 1.72 g/cm³, so its chemistry is assumed, and a deposited film has more defects. The learned potential PET-MAD-S 1.6 then relaxed each, with or without a brief anneal, and kept whichever of 60 or more local disturbances lowered it, and r²SCAN+rVV10 relaxed it to zero stress. This record uses 3 of them.", "check_against_measurements": "We found no measured energy of solution or charge level to check these against. Ten ions' bonds in silica, two silicate glasses and As₂Se₃ were a mean of 3.7% from those in X-ray absorption, and mostly too long, which missed our mark of 3%. The measured ions have compensating charges nearby, which these lack, and six are in a glass of another composition.", "known_errors": "Cells scatter by a median 0.14 eV, and in 10 trials another seed's first search moved the stablest energy by a mean of 0.15 eV (each about 6% of a typical one), and at worst by 0.65 eV. In cells four times as large, 9 energies at charge +1 moved by a mean of 0.02 eV (about 1%), 16 at +2 by 0.10 eV (2%), and 10 at higher charges by 0.25 eV (5%), and at worst by 0.53 eV. About a tenth of charged sites have a potential that is centred away from the guest, and can be further off. VASP's r²SCAN, at the same structures, differed from 21 energies of solution by a mean of 0.04 eV (1.5%). A search twice as hard found a site over 0.1 eV lower for 16 of 81 charges, and ended that much higher for 3. Real films have rarer and deeper sites, and other defects, than a few small cells do, and their density may differ.", "film_alone": {"atoms_in_a_cell": {"Si": 30, "C": 10, "O": 55, "H": 30}, "density_g_per_cm3": 1.79, "r²SCAN_permittivity_at_Γ_as_a_median_of_three_cells": {"static": 3.27, "optical": 2.07}, "gap_at_Γ_eV": {"r²SCAN": 6.36, "r²SCAN+rVV10": 6.22, "PBEsol": 5.68, "HSE06": 7.25, "DD-PBE0": 10.12}}, "definitions": "An energy of solution is that of moving one atom from its own crystal (ferromagnetic hcp Co, relaxed in each semilocal method on a dense mesh), or from the vacuum, to the lowest site found in a cell. Any electrons go to or from the middle of that method's gap. A real contact sets another Fermi level, and each eV higher adds the charge × 1 eV, so a negative energy needn't mean that the metal dissolves. A charge is the whole cell's, and needn't be the guest's oxidation state. Its images are corrected by Kumagai and Oba's scheme. Charges from −1 to +2 were tried. A learned potential relaxed over 100 starts in a cell, in its voids and its bonds, and at each charge r²SCAN relaxed the lowest few and some others. The guest replaces no atom, so a slow reaction with the film could end lower. A charge has values only if r²SCAN leaves no loose electron, hole or spin in the film in at least half of the cells, though the film's own bonds may take up or give a pair of electrons. A level under 0 or over the gap lies in a band. Two of the film's atoms count as bonded up to 0.33 Å over their covalent radii's sum, unless both are Si, Ge, B or P and they share two or more N, O or C neighbours. A bond is listed as broken or made only if their distance also changes by over 0.5 Å, and a metal's contacts with metals, Si or Ge aren't listed.", "stablest_charge_at_mid-gap": {"r²SCAN": "+1", "r²SCAN+rVV10": "+1", "PBEsol": "+1", "HSE06": "+1", "DD-PBE0": "+1"}, "its_mean_energy_of_solution_eV": {"from_its_crystal": {"r²SCAN": 2.76, "r²SCAN+rVV10": 2.69, "PBEsol": 3.68}, "from_the_free_atom": {"r²SCAN": -1.87, "r²SCAN+rVV10": -2.2, "PBEsol": -2.14, "HSE06": -1.56, "DD-PBE0": -1.52}}, "references'_moments_μB": {"the_free_atom": 3.0, "an_atom_of_its_crystal": {"r²SCAN": 1.8, "r²SCAN+rVV10": 1.7, "PBEsol": 1.6}}, "mean_charge_levels_over_the_valence_edge_eV": {"r²SCAN": {"+2/+1": 1.5, "+1/0": 3.92, "0/−1": 4.82}, "r²SCAN+rVV10": {"+2/+1": 1.51, "+1/0": 3.96, "0/−1": 4.81}, "PBEsol": {"+2/+1": 1.07, "+1/0": 3.63, "0/−1": 4.2}, "HSE06": {"+2/+1": 2.44, "+1/0": 4.63, "0/−1": 5.76}, "DD-PBE0": {"+2/+1": 4.6, "+1/0": 6.34, "0/−1": 8.12}}, "methods_agree_on": {"the_stablest_charge": true, "the_sign_from_its_crystal": true, "the_sign_from_the_free_atom": true}, "by_charge": {"−1": {"mean_from_its_crystal_eV": {"r²SCAN": 5.14, "r²SCAN+rVV10": 5.23, "PBEsol": 5.82}, "mean_from_the_free_atom_eV": {"r²SCAN": 0.51, "r²SCAN+rVV10": 0.34, "PBEsol": 0.0, "HSE06": 1.58, "DD-PBE0": 2.82}, "r²SCAN_lowest_sites": {"cell 1": {"from_its_crystal_eV": 5.09, "charge_correction_in_that_eV": 0.47, "film's_bonds_changed": {"broken": {"Si–O": 1}}, "neighbours_Å": "O 1.86, Si 2.28", "guest's_Bader_charge_e": 0.31, "cell's_moment_μB": 2.0, "guest's_Hirshfeld_moment_μB": 1.97, "highest_filled_level": {"over_the_film's_valence_edge_eV": 5.34, "share_on_the_guest": 0.88}, "atoms_within_3.6_Å_of_the_guest_xyz": "O -0.01 1.86 0.11; Si 0.41 -2.16 0.61; Si 0.21 2.50 1.54; O -2.50 0.96 -1.63; O -2.88 1.10 0.96; O 1.34 -2.18 2.01; O 1.48 -2.92 -0.47; O 1.59 1.99 2.27; O -1.01 2.06 2.61; H -0.01 2.35 -2.72; Si -2.32 1.16 2.48"}, "cell 2": {"from_its_crystal_eV": 5.05, "charge_correction_in_that_eV": 0.46, "film's_bonds_changed": {"broken": {"Si–O": 1}}, "neighbours_Å": "O 1.86, Si 2.20, O 2.43", "guest's_Bader_charge_e": 0.38, "cell's_moment_μB": 2.0, "guest's_Hirshfeld_moment_μB": 1.91, "highest_filled_level": {"over_the_film's_valence_edge_eV": 5.33, "share_on_the_guest": 0.88}, "atoms_within_3.6_Å_of_the_guest_xyz": "O 0.21 -1.47 -1.12; Si 0.07 2.14 -0.51; O -1.22 -0.62 2.01; Si 1.15 -1.16 -2.35; Si 0.00 -1.14 2.96; O 1.04 0.10 3.01; O 0.10 2.46 -2.18; O -2.84 1.30 1.10; O -1.25 3.11 -0.09; O 1.43 3.05 -0.06; O 0.79 0.12 -3.28; O 0.67 -2.44 2.28; Si -2.51 0.33 2.33; O 2.75 -1.02 -1.94"}, "cell 3": {"from_its_crystal_eV": 5.28, "charge_correction_in_that_eV": 0.45, "film's_bonds_changed": {"broken": {"Si–O": 1}}, "neighbours_Å": "O 1.83, Si 2.17", "guest's_Bader_charge_e": 0.32, "cell's_moment_μB": 2.0, "guest's_Hirshfeld_moment_μB": 1.91, "highest_filled_level": {"over_the_film's_valence_edge_eV": 5.35, "share_on_the_guest": 0.88}, "atoms_within_3.6_Å_of_the_guest_xyz": "O 0.85 -0.14 1.61; Si -2.13 0.36 -0.14; H 1.01 1.96 -0.33; H -0.48 2.85 -0.67; Si 0.05 -0.29 2.97; C 0.59 2.82 -0.88; O -2.53 1.86 0.52; O -3.11 -0.71 0.76; H 0.73 2.66 -1.94; O -1.47 0.36 3.10; O -3.07 0.45 -1.55"}}}, "0": {"mean_from_its_crystal_eV": {"r²SCAN": 3.5, "r²SCAN+rVV10": 3.54, "PBEsol": 4.47}, "mean_from_the_free_atom_eV": {"r²SCAN": -1.13, "r²SCAN+rVV10": -1.35, "PBEsol": -1.35, "HSE06": -0.56, "DD-PBE0": -0.24}, "r²SCAN_lowest_sites": {"cell 1": {"from_its_crystal_eV": 3.46, "film's_bonds_changed": {"broken": {"Si–O": 1}}, "neighbours_Å": "O 1.84, O 2.24, O 2.36, Si 2.36", "guest's_Bader_charge_e": 0.79, "cell's_moment_μB": 3.0, "guest's_Hirshfeld_moment_μB": 2.6, "highest_filled_level": {"over_the_film's_valence_edge_eV": 2.59, "share_on_the_guest": 0.37}, "lowest_empty_level": {"over_the_film's_valence_edge_eV": 4.5, "share_on_the_guest": 0.72}, "atoms_within_3.6_Å_of_the_guest_xyz": "O 0.92 1.56 0.33; O -1.46 0.95 -1.42; O -1.89 0.95 1.04; Si 0.97 -2.05 0.66; Si -2.27 1.80 -0.29; Si 1.09 2.30 1.73; Si -1.48 1.00 2.64; O 1.89 -1.79 2.02; O -0.46 -0.53 -3.23; O -0.14 1.86 2.78; O 2.11 -2.58 -0.44; O -1.25 -0.54 3.08; Si -1.16 0.91 -3.05"}, "cell 2": {"from_its_crystal_eV": 3.5, "film's_bonds_changed": {"broken": {"Si–O": 1}}, "neighbours_Å": "O 1.81, O 2.11, Si 2.35", "guest's_Bader_charge_e": 0.83, "cell's_moment_μB": 3.0, "guest's_Hirshfeld_moment_μB": 2.56, "highest_filled_level": {"over_the_film's_valence_edge_eV": 2.44, "share_on_the_guest": 0.38}, "lowest_empty_level": {"over_the_film's_valence_edge_eV": 4.41, "share_on_the_guest": 0.83}, "atoms_within_3.6_Å_of_the_guest_xyz": "O 0.48 -1.23 -1.23; O -0.87 -0.62 1.82; Si 0.32 2.21 -0.73; O -2.46 1.22 0.91; Si 0.33 -1.18 2.84; Si 1.45 -1.15 -2.50; Si -2.22 0.28 2.19; O 1.34 0.07 2.84; O -1.00 3.09 -0.27; O 0.37 2.39 -2.37; O 0.96 -2.47 2.13; O 1.69 2.98 -0.21; Si -2.52 2.56 -0.06"}, "cell 3": {"from_its_crystal_eV": 3.52, "film's_bonds_changed": {"broken": {"C–H": 1}}, "neighbours_Å": "H 1.56, C 2.00, O 2.16", "guest's_Bader_charge_e": 0.9, "cell's_moment_μB": 3.0, "guest's_Hirshfeld_moment_μB": 2.63, "highest_filled_level": {"over_the_film's_valence_edge_eV": 2.83, "share_on_the_guest": 0.31}, "lowest_empty_level": {"over_the_film's_valence_edge_eV": 4.95, "share_on_the_guest": 0.7}, "atoms_within_3.6_Å_of_the_guest_xyz": "H 1.29 -0.84 -0.28; C -0.59 1.60 -1.04; O -1.77 -1.10 0.53; H -0.56 1.25 -2.08; H -1.64 1.79 -0.78; O -0.33 -0.30 2.53; Si -1.53 -1.35 2.18; Si 0.34 3.14 -0.83; Si -3.30 -0.83 -0.04; O 2.46 2.32 1.23"}}}, "+1": {"mean_from_its_crystal_eV": {"r²SCAN": 2.76, "r²SCAN+rVV10": 2.69, "PBEsol": 3.68}, "mean_from_the_free_atom_eV": {"r²SCAN": -1.87, "r²SCAN+rVV10": -2.2, "PBEsol": -2.14, "HSE06": -1.56, "DD-PBE0": -1.52}, "r²SCAN_lowest_sites": {"cell 1": {"from_its_crystal_eV": 2.8, "charge_correction_in_that_eV": 0.48, "film's_bonds_changed": "none", "neighbours_Å": "H 1.81, O 2.15, O 2.16, O 2.23, O 2.32", "guest's_Bader_charge_e": 0.82, "cell's_moment_μB": 2.0, "guest's_Hirshfeld_moment_μB": 1.89, "highest_filled_level": {"over_the_film's_valence_edge_eV": 2.39, "share_on_the_guest": 0.89}, "lowest_empty_level": {"over_the_film's_valence_edge_eV": 5.08, "share_on_the_guest": 0.5}, "atoms_within_3.6_Å_of_the_guest_xyz": "H -0.53 -1.55 0.78; O 0.11 -0.15 -2.14; O 1.83 0.42 1.07; O -1.28 1.27 1.32; O -0.77 1.90 -1.08; C 0.39 -2.07 1.16; Si 2.03 -1.22 1.21; Si -1.67 2.37 0.17; Si -0.45 1.35 -2.58; H 0.47 -2.97 0.55; H 0.12 -2.37 2.17; Si 0.17 -1.68 -2.80; O -2.51 -2.10 -0.11; Si -0.76 1.38 2.89; Si 2.01 1.88 1.86; O 2.92 -1.82 0.00; O -0.61 -0.15 3.41; O 1.34 -2.49 -2.03; H 1.36 3.21 -0.11; O 0.70 2.05 2.84"}, "cell 2": {"from_its_crystal_eV": 2.65, "charge_correction_in_that_eV": 0.46, "film's_bonds_changed": "none", "neighbours_Å": "O 2.17, O 2.20, O 2.21, O 2.24, O 2.45", "guest's_Bader_charge_e": 0.82, "cell's_moment_μB": 2.0, "guest's_Hirshfeld_moment_μB": 1.91, "highest_filled_level": {"over_the_film's_valence_edge_eV": 2.89, "share_on_the_guest": 0.91}, "atoms_within_3.6_Å_of_the_guest_xyz": "O -1.71 -1.12 0.72; O 1.58 0.52 -1.45; O 1.11 -1.79 -0.68; O 0.26 0.98 2.00; O -1.45 -0.79 -1.81; Si 2.39 -0.90 -1.22; Si -2.60 -1.06 -0.68; O -1.34 2.66 0.84; Si -1.17 -2.19 1.88; Si -0.12 2.59 1.87; Si 1.16 1.46 -2.74; O -0.47 -1.31 3.06; O -0.02 -3.14 1.23; Si 0.27 0.07 3.39; Si 0.78 -3.31 -0.17; O -0.17 0.83 -3.41; Si -1.03 -0.54 -3.37"}, "cell 3": {"from_its_crystal_eV": 2.83, "charge_correction_in_that_eV": 0.47, "film's_bonds_changed": "none", "neighbours_Å": "O 2.17, O 2.20, O 2.20, O 2.20, O 2.34", "guest's_Bader_charge_e": 0.81, "cell's_moment_μB": 2.0, "guest's_Hirshfeld_moment_μB": 1.9, "highest_filled_level": {"over_the_film's_valence_edge_eV": 2.82, "share_on_the_guest": 0.91}, "atoms_within_3.6_Å_of_the_guest_xyz": "O 0.85 1.99 0.09; O 0.18 -1.27 1.79; O 1.42 -0.78 -1.49; O -1.58 1.15 -1.02; O -0.73 1.13 1.91; Si -0.95 -0.36 2.59; Si 0.42 2.27 1.64; Si -0.97 1.37 -2.55; Si 2.85 -0.01 -1.12; O -0.46 -0.05 -3.16; O 3.16 -0.16 0.45; Si 1.47 2.53 -1.32; Si 0.84 -1.00 -3.04; O -2.40 -0.89 2.11; O 0.31 2.36 -2.43; Si -2.85 1.97 -0.27; O 2.71 1.53 -1.59; Si 1.09 -2.63 2.12"}}}, "+2": {"mean_from_its_crystal_eV": {"r²SCAN": 4.44, "r²SCAN+rVV10": 4.29, "PBEsol": 5.45}, "mean_from_the_free_atom_eV": {"r²SCAN": -0.18, "r²SCAN+rVV10": -0.6, "PBEsol": -0.37, "HSE06": -0.37, "DD-PBE0": -1.06}, "r²SCAN_lowest_sites": {"cell 1": {"from_its_crystal_eV": 4.62, "charge_correction_in_that_eV": 1.86, "film's_bonds_changed": "none", "neighbours_Å": "O 2.08, O 2.10, O 2.11, O 2.20, O 2.24", "guest's_Bader_charge_e": 1.42, "cell's_moment_μB": 3.0, "guest's_Hirshfeld_moment_μB": 2.7, "lowest_empty_level": {"over_the_film's_valence_edge_eV": 0.4, "share_on_the_guest": 0.9}, "atoms_within_3.6_Å_of_the_guest_xyz": "O 1.90 0.48 0.70; O -0.81 1.68 0.97; O -1.49 -1.17 -0.93; O -0.33 1.63 -1.44; O -1.29 -1.04 1.50; H 0.56 -2.36 -0.04; C 1.27 -2.37 0.79; Si -1.12 2.60 -0.38; Si -2.46 -1.44 0.41; Si 2.60 -1.08 0.80; O 0.07 0.45 3.10; H 0.75 -2.52 1.72; Si -0.20 1.93 2.50; O 0.97 0.36 -3.19; Si -0.99 -0.78 3.13; Si 2.44 2.04 1.26; Si -1.84 -1.41 -2.56; Si 0.22 1.78 -3.05"}, "cell 2": {"from_its_crystal_eV": 4.2, "charge_correction_in_that_eV": 1.86, "film's_bonds_changed": "none", "neighbours_Å": "O 2.09, O 2.09, O 2.11, O 2.14, O 2.14", "guest's_Bader_charge_e": 1.42, "cell's_moment_μB": 3.0, "guest's_Hirshfeld_moment_μB": 2.7, "highest_filled_level": {"over_the_film's_valence_edge_eV": -1.77, "share_on_the_guest": 0.82}, "lowest_empty_level": {"over_the_film's_valence_edge_eV": 0.33, "share_on_the_guest": 0.89}, "atoms_within_3.6_Å_of_the_guest_xyz": "O 1.16 -1.70 -0.36; O 1.53 0.51 -1.33; O -1.62 -1.09 0.79; O 0.36 0.85 1.93; O -1.31 -0.57 -1.59; Si 2.44 -0.90 -1.10; Si -2.58 -1.02 -0.60; O -1.22 2.50 0.83; Si 0.01 2.50 1.87; Si -1.16 -2.25 1.94; Si 1.22 1.49 -2.68; O -0.31 -1.41 3.04; Si -0.95 -0.49 -3.23; Si 0.40 -0.02 3.38; Si 0.81 -3.32 -0.08; O -0.11 0.89 -3.35; O -0.15 -3.28 1.22"}, "cell 3": {"from_its_crystal_eV": 4.51, "charge_correction_in_that_eV": 1.89, "film's_bonds_changed": "none", "neighbours_Å": "O 2.04, O 2.06, O 2.09, O 2.15, O 2.22", "guest's_Bader_charge_e": 1.41, "cell's_moment_μB": 3.0, "guest's_Hirshfeld_moment_μB": 2.69, "lowest_empty_level": {"over_the_film's_valence_edge_eV": 0.25, "share_on_the_guest": 0.89}, "atoms_within_3.6_Å_of_the_guest_xyz": "O 0.86 1.85 0.09; O 0.08 -1.25 1.63; O 1.29 -0.71 -1.48; O -1.61 1.03 -1.00; O -0.78 1.08 1.78; Si -1.03 -0.37 2.57; Si 0.37 2.26 1.62; Si 2.82 0.00 -1.18; Si -1.06 1.33 -2.57; O 3.06 -0.14 0.41; Si 1.43 2.52 -1.34; O -0.55 -0.08 -3.18; Si 0.75 -1.02 -3.07; O 0.22 2.31 -2.40; O -2.47 -0.92 2.13; Si 1.01 -2.64 2.03; Si -2.91 1.90 -0.26; O 2.68 1.54 -1.66"}}}}, "doubts": ["The cells are too small for a higher charge, which may be stabler."], "run_times": ["the guest's starting places, by geometry alone, 3 runs: 14 to 16 s each on 4 vCPUs (AMD EPYC).", "relaxations with a learned potential, and not DFT, 24 runs (126 atoms): 4 to 28 s each on one shared H100.", "relaxations at each charge, in r²SCAN at the searches' cutoff, in our DFT code, 3 runs (126 atoms): 2,712 to 6,042 s each on 16 vCPUs (AMD EPYC, Intel Xeon).", "single points in r²SCAN, then r²SCAN+rVV10, then PBEsol, with the search for lower states, in our DFT code, 15 runs (125 to 126 atoms): 50 to 1,376 s each on 8 vCPUs (AMD EPYC, AMD EPYC 9755, Intel Xeon).", "single points in HSE06, then DD-PBE0, with the search for lower states, in our DFT code, 3 runs (125 atoms): 14 to 23 s each on one H200.", "single points in HSE06, then DD-PBE0, with the search for lower states, in our DFT code, 11 runs (126 atoms): 40 to 80 s each on one H100.", "single points in HSE06, then DD-PBE0, with the search for lower states, in our DFT code (126 atoms): 1,378 s on 16 vCPUs (AMD EPYC).", "relaxations of the film with the guest taken out, in r²SCAN at the searches' cutoff, in our DFT code, 3 runs (125 atoms): 328 to 1,013 s each on 4 vCPUs (AMD EPYC 9755, Intel Xeon).", "relaxations at each charge, in r²SCAN at the searches' cutoff, in our DFT code (126 atoms): 2,853 s on 4 vCPUs (Intel Xeon).", "the free atom in r²SCAN, in our DFT code (1 atoms): 367 s on 8 vCPUs (AMD EPYC).", "the free atom in r²SCAN+rVV10, in our DFT code (1 atoms): 169 s on 8 vCPUs (AMD EPYC).", "the free atom in PBEsol, in our DFT code (1 atoms): 37 s on 8 vCPUs (AMD EPYC).", "the free atom in HSE06, in our DFT code (1 atoms): 197 s on 8 vCPUs (AMD EPYC).", "the free atom in DD-PBE0, in our DFT code (1 atoms): 150 s on 8 vCPUs (AMD EPYC).", "the guest's own crystal, relaxed in r²SCAN, in our DFT code (2 atoms): 24 s on 8 vCPUs (AMD EPYC).", "the guest's own crystal, relaxed in r²SCAN+rVV10, in our DFT code (2 atoms): 17 s on 8 vCPUs (AMD EPYC).", "the guest's own crystal, relaxed in PBEsol, in our DFT code (2 atoms): 10 s on 8 vCPUs (AMD EPYC)."]}